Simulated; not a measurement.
{"formula": "SrAgSF", "space_group": "P4/nmm", "property": "point defect", "of": {"defect": "Li on Sr's site"}, "method": {"name": "DD-RSH-CAM supercell at one k-point, with the atoms held where r²SCAN left them after a search in PBEsol, and corrected for its size", "program": "VASP 6.6.1, with our DFT code for the band gap and the permittivities, and pydefect 0.10.1 for the correction", "known_error": "Four deep acceptors' levels were 0.4 to 1.2 eV deeper than measured."}, "notes": ["Charges from +1 to −1 were calculated, in a supercell of 64 atoms whose images lie 11.5 Å apart. There, at one mean-value k-point, away from Γ, VASP relaxed seven defect structures with PBEsol, and then, with r²SCAN, the best at each charge that the defect held. A relaxation stops, often at its first step in the second functional, once it is predicted to gain under 4 meV more in the first or 8 meV in the second, and that gain is counted. One that runs out of steps may have up to 50 meV left. The size correction (after Kumagai and Oba) uses a static permittivity of 11 to 26 by axis.", "Only the nearest neighbours are listed, so longer bonds may be left out.", "A shallow level's depth isn't the hybrid's own, since the model takes its mass and permittivity from the study in r²SCAN. In our tests on seven alkali halides, DD-RSH-CAM's gap was within 0.45 eV of the measured one in five, and 0.8 and 1.3 eV too wide in the two fluorides. So this gap may be too wide, and levels may lie nearer one edge or both than is given.", "The remaining notes are on the crystal's structure and ground state.", "r²SCAN puts Cu's and Ag's filled d levels too high, so such a compound's gap is typically 0.6 to 1.1 eV too narrow, and can close."], "caution": "Some of these results are doubtful; see the notes after them.", "values": {"host_band_gap_eV": 3.12, "stable_charges": [0, -1], "transition_levels": [{"charges": "0/-1", "above_valence_band_eV": 0.05, "below_conduction_band_eV": 3.07, "kind": "shallow acceptor"}]}, "structure": {"origin_choice": 2, "cell": {"a": 4.066, "c": 9.117}, "sites": [["Ag", "2a", 0.75, 0.25, 0], ["Sr", "2c", 0.25, 0.25, 0.345], ["S", "2c", 0.25, 0.25, 0.8067], ["F", "2b", 0.75, 0.25, 0.5]], "relaxed_in": "r²SCAN", "starting_structure": "a calculated one from the Materials Project"}, "ground_state": {"method": "r²SCAN", "program": "our DFT code", "energy_above_hull_meV_per_atom": 0, "magnetic_order": "none"}, "notes_on_the_results": {"notes": ["The perfect crystal gains by a distortion that a defect or a carrier set off in another calculation, so it is probably unstable at 0 K, and these numbers are for the undistorted form.", "VASP then ran DD-RSH-CAM on two of the defect's structures and on the perfect cell, with the atoms held. Those are the states that were stable in r²SCAN or might become so, and the hybrid hasn't tested any other charge. The valence-band top is the perfect cell's highest level, moved by r²SCAN's step from its k-point to the true top, and the gap of 3.1 eV is DD-RSH-CAM's by our DFT code. DD-RSH-CAM's share of exact exchange falls from 100% at short range to 21% at long range, which is the inverse of the crystal's electronic permittivity, and is half way between at 0.4 Å.", "As the Fermi level rises through the gap, the defect's charge goes from 0 to −1. (0/−1) is shallow: no deeper state of its hole was found, and a hydrogen-like model with a calculated band mass of 1.4 free-electron masses binds it by roughly 0.049 eV. No positive state was found to be stable in the gap.", "Counting from the valence-band top, the study from r²SCAN's energies, in HSE06's gap of 2.3 eV, has (0/−1) shallow, about 0.049 eV from the valence-band top by a hydrogen-like model.", "At a charge of −1, it has 4 F at 2.00 Å, where Sr had 4 F at 2.48 Å and 4 S at 3.19 Å (of which 4 S are now 3.90 Å away), and lies 1.1 Å off the site.", "In DD-RSH-CAM some of the charge is in a band at a charge of 0, so that state is left out.", "These further numbers aren't settled. A state at a charge of 0 isn't counted, since some of the charge is in a band. If it is counted, then by DD-RSH-CAM's own states, at 0 and −1, (0/−1) lies 0.54 eV above the valence-band top. The energy of so spread a hole depends on the cell. At its one k-point, the perfect crystal's highest filled level lies 0.05 eV below the valence-band top, and the hole gains up to 0.36 eV by exchange with itself.", "Another form of this crystal is 3 meV per atom lower, so this one may be unstable to a distortion that this supercell can't hold."]}, "run_times": {"this_property": ["Our DFT code, r²SCAN DFPT permittivity and Born charges with their ground state (8 atoms, 100 k-points, further k-points of its own for the field's response): 54 s on 4 vCPUs (AMD EPYC).", "Our DFT code, RPA@r²SCAN dielectric matrix at one q-point with its ground state (8 atoms, 4 k-points, 629 empty bands, 150 eV screening cutoff): 10 s on 16 vCPUs (AMD EPYC).", "Our DFT code, DD-RSH-CAM single point (8 atoms, 64 k-points): 22 s on 16 vCPUs (AMD EPYC).", "Our DFT code, r²SCAN single point (8 atoms, 64 k-points): 5 s on 4 vCPUs (AMD EPYC).", "Our DFT code, HSE06 single point (8 atoms, 64 k-points): 16 s on 16 vCPUs (AMD EPYC).", "Our DFT code, r²SCAN single point with band energies (8 atoms, 128 k-points, bands at 4 k-points): 7 s on 4 vCPUs (AMD EPYC).", "Our DFT code, r²SCAN DFPT Γ-point phonons, permittivity and Born charges with their ground state (8 atoms, 100 k-points, further k-points of its own for the field's response): 27 s on 16 vCPUs (AMD EPYC).", "Our DFT code, r²SCAN DFPT Γ-point phonons with their ground state (8 atoms, 384 k-points): 41 s on 16 vCPUs (AMD EPYC).", "pydefect, finite-size charge corrections, 7 runs: 3 s each on 4 vCPUs (AMD EPYC), summing to 21 s.", "Its runs, timed or not, include those on the perfect crystal, and the semilocal search for the defect's structures."]}}